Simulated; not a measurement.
{"formula": "C17H15N3OS", "space_group": "P-1", "property": "Bader charges", "method": {"name": "r²SCAN+rVV10, with Bader's analysis of the density", "program": "our DFT code", "known_error": "In our tests on over 100 crystals, our DFT code's and VASP's mean charges of an element differed by 0.01 e in the median, and by about 0.3 e at most, in perchlorates, where our DFT code's match a calculation with all the electrons."}, "notes": ["Sites are numbered by element in the order of the structure's list, and are given only where an element's atoms differ by 0.05 e or more.", "A Bader charge is not an oxidation state: in a salt it's usually smaller, and in an alloy it also counts how the atoms share the space.", "Our own script averages the atoms' charges, and gives any maximum of the density on a bond between two like atoms of a non-metal or metalloid to those atoms.", "The remaining notes are on the crystal's structure and ground state.", "In a crystal of molecules, the gap in r²SCAN+rVV10 was typically 35 to 45% narrower than by G₀W₀ in our tests."], "structure": {"cell": {"a": 7.392, "b": 8.185, "c": 12.571, "alpha": 86.15, "beta": 84.4, "gamma": 64.02}, "sites": [["C", "2i", -0.0002, 0.1432, 0.1268], ["C", "2i", 0.0099, 0.2794, 0.0469], ["C", "2i", 0.0852, 0.9556, 0.7247], ["C", "2i", 0.1384, 0.1134, 0.5615], ["C", "2i", 0.1783, 0.9499, 0.6181], ["C", "2i", 0.2161, 0.1155, 0.4572], ["C", "2i", 0.2784, 0.3341, 0.7446], ["C", "2i", 0.3001, 0.2806, 0.2776], ["C", "2i", 0.3069, 0.4292, 0.2201], ["C", "2i", 0.3036, 0.7875, 0.5681], ["C", "2i", 0.3382, 0.9524, 0.404], ["C", "2i", 0.3824, 0.7895, 0.4636], ["C", "2i", 0.4126, 0.1029, 0.2407], ["C", "2i", 0.4245, 0.4063, 0.1241], ["C", "2i", 0.4641, 0.7677, 0.9142], ["C", "2i", 0.4696, 0.9167, 0.8563], ["C", "2i", 0.4974, 0.777, 0.2428], ["H", "2i", 0.0389, 0.2408, 0.5987], ["H", "2i", 0.0694, 0.215, 0.9703], ["H", "2i", 0.1061, 0.3382, 0.0716], ["H", "2i", 0.1405, 0.6109, 0.9622], ["H", "2i", 0.19, 0.2615, 0.7758], ["H", "2i", 0.2149, 0.5653, 0.2493], ["H", "2i", 0.2239, 0.4613, 0.7867], ["H", "2i", 0.2485, 0.369, 0.6608], ["H", "2i", 0.3393, 0.6591, 0.6109], ["H", "2i", 0.3667, 0.793, 0.9876], ["H", "2i", 0.379, 0.0503, 0.8879], ["H", "2i", 0.4278, 0.5246, 0.0814], ["H", "2i", 0.4125, 0.7015, 0.2736], ["H", "2i", 0.4803, 0.6607, 0.4281], ["H", "2i", 0.4668, 0.8061, 0.1588], ["O", "2i", 0.1085, 0.7986, 0.7782], ["N", "2i", 0.0283, 0.9025, 0.2189], ["N", "2i", 0.0832, 0.9677, 0.1222], ["N", "2i", 0.4064, 0.9511, 0.2966], ["S", "2i", 0.1345, 0.3294, 0.3929]], "relaxed_in": "r²SCAN+rVV10", "starting_structure": "a measured one from the Crystallography Open Database"}, "values": {"mean_charges_e": {"C": 0.18, "H": 0.05, "O": -1.15, "N": -0.96, "S": 0.18}, "charges_of_unlike_sites_e": {"C1": 1.17, "C2": 0.01, "C3": 1.13, "C4": 0.02, "C5": 0.04, "C6": -0.17, "C7": -0.04, "C8": -0.18, "C9": -0.03, "C10": 0.0, "C11": 0.44, "C12": -0.01, "C13": 0.41, "C14": -0.04, "C15": -0.05, "C16": -0.03, "C17": 0.36, "H1": 0.07, "H2": 0.08, "H3": 0.07, "H4": 0.05, "H5": 0.04, "H6": 0.09, "H7": 0.03, "H8": 0.01, "H9": 0.06, "H10": 0.08, "H11": 0.05, "H12": 0.04, "H13": 0.04, "H14": 0.05, "H15": 0.04, "N1": -0.79, "N2": -0.8, "N3": -1.28}, "mean_basin_volumes_Å3": {"C": 9.7, "H": 6.3, "O": 13.2, "N": 13.1, "S": 25.6}}, "ground_state": {"method": "r²SCAN+rVV10", "program": "our DFT code", "energy_above_hull_meV_per_atom": 220, "magnetic_order": "none"}, "notes_on_the_results": {"notes": ["The remaining notes are on the crystal's structure and ground state.", "Its volume ends 7% smaller than in the measured structure from which it began. The calculation leaves out thermal and zero-point expansion."]}, "run_times": {"this_property": ["Our DFT code, r²SCAN+rVV10 single point with Bader charges (74 atoms, 75 k-points): 56 s on 16 vCPUs (Intel Xeon)."]}}